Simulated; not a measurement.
{"formula": "TlBi(SO4)2", "space_group": "R-3", "property": "refractive index and optical absorption", "method": {"name": "r²SCAN by independent particles, moved to HSE06's gap, without excitons, local fields, phonons or spin–orbit coupling", "program": "dft", "known_error": "In our tests on 54 crystals with direct gaps over 1.2 eV, it missed the refractive index measured below the gap by 3% on average, while Abbe numbers were about a quarter too high, and absorption near the edge was often only half the measured."}, "notes": ["The onsets share the error of HSE06's gap. In our tests on 56 compounds of Tl, Pb or Bi, HSE06 without spin–orbit coupling missed the measured gap by 0.5 eV on average, and was usually too wide.", "Coordinates of k are in the reciprocal axes of the conventional cell.", "The remaining notes are on the crystal's structure and ground state.", "With spin–orbit coupling a gap in r²SCAN is usually too narrow, so it needn't be nearer the real one than the gap without."], "caution": "Some of these results are doubtful; see the notes after them.", "structure": {"cell": {"a": 5.114, "c": 24.603}, "sites": [["Tl", "3a", 0, 0, 0], ["Bi", "3b", 0, 0, 0.5], ["S", "6c", 0, 0, 0.2451], ["O", "6c", 0, 0, 0.304], ["O", "18f", -0.0066, 0.2705, 0.2237]], "relaxed_in": "r²SCAN", "starting_structure": "a calculated one from the Alexandria database"}, "values": {"refractive_index_at_long_wavelengths": 1.82, "electronic_permittivity": 3.31, "refractive_index_at_589_nm": 1.85, "refractive_index_at_589_nm_by_polarisation": {"across c": 1.85, "along c": 1.86}, "birefringence_at_long_wavelengths": 0.014, "birefringence_at_589_nm": 0.016, "abbe_number": 36, "onset_of_direct_absorption_at_1_per_μm_eV": 5.57, "onset_above_band_gap_eV": 0.03, "onset_of_direct_absorption_at_10_per_μm_eV": 5.72, "direct_absorption_at_589_nm_per_μm": 0, "efficiency_of_an_ideal_solar_cell_0.5_μm_thick_by_direct_absorption_percent": 0.0}, "ground_state": {"method": "r²SCAN", "program": "dft", "energy_above_hull_meV_per_atom": 20, "magnetic_order": "none"}, "notes_on_the_results": {"notes": ["Every transition is moved up by 0.79 eV, which makes the least direct gap 5.57 eV, as in HSE06. The band gap in HSE06 is 5.54 eV, and without phonons nothing is absorbed between the two.", "The transition across r²SCAN's least direct gap, at the zone-boundary point k = (0, 0.5, 1), is allowed: its Kane energy 2|p|²/m is 1.59 eV, as a mean over polarisations (2.2 across c and 0.43 along c).", "Up to 13 eV, the mean ε₂, smoothed by 0.1 eV, has 5 peaks, of which the lowest in energy and the most prominent are 3.6 at 6.1 eV, 3.5 at 6.6 eV, 7.2 at 8.5 eV and 3.1 at 11.3 eV.", "Spin–orbit coupling, which is left out, narrows the least direct gap by 1.22 eV, and may move the onsets by as much.", "The remaining notes are on the crystal's structure and ground state.", "The crystal lies 20 meV per atom above another structure of this formula, in space group C2/c.", "Without spin–orbit coupling, a wide gap in r²SCAN of an oxide of Bi is typically within about 10% of the measured edge of absorption."]}, "run_times": {"this_property": ["HSE06 single point (12 atoms, 32 k-points): 10 s on 16 vCPUs (Intel Xeon).", "r²SCAN single point with independent-particle optics (12 atoms, 108 k-points, 83 bands, k·p interpolation between the k-points): 51 s on 4 vCPUs (Intel Xeon).", "r²SCAN single point with independent-particle optics (12 atoms, 108 k-points, 1 k-point for the optics, 25 empty bands): 20 s on 4 vCPUs (Intel Xeon).", "Together these used 7.4 vCPU-minutes."]}}